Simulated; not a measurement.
{"formula": "C7H6O4S", "space_group": "P2_1/c", "property": "band gap", "method": {"name": "HSE06, without phonons or spin–orbit coupling, but for the values that name the coupling", "program": "dft", "known_error": ""}, "notes": ["HSE06's band edges were sought on its k-mesh, at points where the ground state's bands lie at or near their edges, and where its own levels pointed to a narrower gap. So a place that symmetry doesn't fix is usually taken from those bands, and is only rough.", "Coordinates of k are in the reciprocal axes of the conventional cell."], "structure": {"cell": {"a": 17.982, "b": 5.871, "c": 6.974, "beta": 97.35}, "sites": [["C", "4e", 0.0631, 0.178, 0.3111], ["C", "4e", 0.1389, 0.6116, 0.9661], ["C", "4e", 0.2119, 0.6663, 0.0743], ["C", "4e", 0.2395, 0.6172, 0.6129], ["C", "4e", 0.3128, 0.6187, 0.7106], ["C", "4e", 0.3393, 0.6629, 0.2462], ["C", "4e", 0.4104, 0.5906, 0.3532], ["H", "4e", 0.0159, 0.1491, 0.3914], ["H", "4e", 0.0558, 0.081, 0.1769], ["H", "4e", 0.0693, 0.1411, 0.7851], ["H", "4e", 0.2069, 0.0331, 0.0687], ["H", "4e", 0.3459, 0.0304, 0.2558], ["H", "4e", 0.5039, 0.6976, 0.4855], ["O", "4e", 0.0907, 0.7478, 0.417], ["O", "4e", 0.1323, 0.111, 0.4261], ["O", "4e", 0.4232, 0.1129, 0.8893], ["O", "4e", 0.4565, 0.7419, 0.9067], ["S", "4e", 0.2753, 0.0397, 0.6588]], "relaxed_in": "r²SCAN+rVV10", "starting_structure": "a measured one from the Crystallography Open Database"}, "values": {"band_gap_eV": 3.82, "gap_type": "indirect, but nearly direct", "valence_top_at": "near k = (0, 0.28, 0)", "conduction_bottom_at": "near k = (0.29, 0, −0.36)", "least_direct_gap_eV": 3.84, "least_direct_gap_at": "near k = (0, 0.18, 0)", "band_gap_with_spin_orbit_eV": 3.82}, "ground_state": {"method": "r²SCAN+rVV10", "program": "dft", "energy_above_hull_meV_per_atom": 198, "band_gap_eV": 3.09, "magnetic_order": "none"}, "notes_on_the_results": {"notes": ["Spin–orbit coupling doesn't change the gap in r²SCAN on this structure, and so is taken not to change HSE06's.", "The remaining notes are on the crystal's structure and ground state.", "Its volume ends 8% smaller than in the measured structure from which it began. The calculation leaves out thermal and zero-point expansion."]}, "run_times": {"this_property": ["HSE06 single point with band energies (72 atoms, 8 k-points, bands at 7 k-points): 39 s on 32 vCPUs (Intel Xeon).", "r²SCAN single point, 2 runs (72 atoms): 8 s (18 k-points) and 22 s (60 k-points) on 16 vCPUs (Intel Xeon).", "r²SCAN single point with band energies, 3 runs (72 atoms, 18 k-points): from 17 s (bands at 27 k-points) to 25 s (bands at 42 k-points) on 16 vCPUs (Intel Xeon), summing to 63 s.", "r²SCAN+SOC single point with band energies (72 atoms, 18 k-points, with a search for the band edges over many further k-points): 42 s on 16 vCPUs (Intel Xeon).", "Together these used 57 vCPU-minutes.", "Of these, the runs added for a study of the band edges with spin–orbit coupling (methods run: r²SCAN, r²SCAN+SOC) used 36 vCPU-minutes.", "A calculation may also rest on runs that weren't added for it."]}}